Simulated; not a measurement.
{"formula": "BaGaF5", "space_group": "P2_1", "property": "elastic stiffness", "method": {"name": "r²SCAN, from the stresses under strains of about 1% with the atoms relaxed, at 0 K", "program": "dft", "known_error": "In our tests of r²SCAN on semiconductors and insulators without moments, the bulk modulus was typically 6% from the measured one (167 crystals), and the shear modulus 4%, mostly too high (57)."}, "notes": ["The constants are the independent ones, in Voigt's notation, with x along a and y in the plane of a and b.", "The first three moduli are a polycrystal's, as Hill's means of Reuss's and Voigt's bounds, and they give the sound speeds and the Debye temperature. The hydrostatic bulk modulus is a single crystal's, in the limit of zero pressure. The minimum conductivity is Cahill's estimate of what vibrations alone would carry in the same solid fully disordered, at high temperature, and isn't the crystal's.", "An elastically stable crystal can still have unstable vibrations.", "The remaining notes are on the crystal's structure and ground state.", "The gap of a halide in r²SCAN is typically 25 to 35% too narrow, by our tests."], "values": {"bulk_modulus_GPa": 51.8, "shear_modulus_GPa": 22.2, "young_modulus_GPa": 58.2, "poisson_ratio": 0.31, "elastically_stable": true, "elastic_constants_GPa": {"C11": 110, "C12": 43.5, "C13": 48.5, "C22": 52.9, "C23": 33.5, "C33": 89.2, "C44": 26.1, "C55": 25.7, "C66": 21.9, "C15": -0.6, "C25": -0.7, "C35": 2.2, "C46": 4.5}, "density_g_per_cm3": 5.1, "hydrostatic_bulk_modulus_GPa": 47.7, "bulk_modulus_bounds_GPa": [47.7, 55.9], "shear_modulus_bounds_GPa": [21.2, 23.2], "universal_anisotropy_index": 0.63, "bulk_over_shear_modulus": 2.33, "young_moduli_along_x_y_z_GPa": [67.4, 32.6, 61.8], "linear_compressibilities_along_x_y_z_per_TPa": [0.96, 14.9, 5.1], "longitudinal_sound_speed_km_per_s": 4.0, "transverse_sound_speed_km_per_s": 2.09, "mean_sound_speed_km_per_s": 2.33, "debye_temperature_K": 288, "minimum_lattice_thermal_conductivity_W_per_m_K": 0.78}, "structure": {"cell": {"a": 5.402, "b": 9.664, "c": 7.544, "beta": 91.33}, "sites": [["Ba", "2a", 0.0168, 0, 0.3872], ["Ba", "2a", 0.4773, 0.6568, 0.1383], ["Ga", "2a", 0.0226, 0.368, 0.0768], ["Ga", "2a", 0.4683, 0.7631, 0.6277], ["F", "2a", 0.0186, 0.2355, 0.8958], ["F", "2a", 0.0789, 0.4842, 0.2676], ["F", "2a", 0.1799, 0.7415, 0.7888], ["F", "2a", 0.2325, 0.4721, 0.9357], ["F", "2a", 0.2434, 0.7506, 0.4345], ["F", "2a", 0.2568, 0.9488, 0.028], ["F", "2a", 0.2701, 0.267, 0.5303], ["F", "2a", 0.3134, 0.2611, 0.1662], ["F", "2a", 0.4101, 0.9494, 0.6499], ["F", "2a", 0.4823, 0.572, 0.6454]], "relaxed_in": "r²SCAN", "starting_structure": "a guess, made by putting other elements into another crystal's structure, and relaxing or resizing it with learned potentials"}, "ground_state": {"method": "r²SCAN", "program": "dft", "energy_above_hull_meV_per_atom": 13, "magnetic_order": "none"}, "notes_on_the_results": {"notes": ["The remaining notes are on the crystal's structure and ground state.", "The crystal lies 13 meV per atom above another structure of this formula, a measured one (COD 1529817) in space group P2_12_12_1."]}, "run_times": {"this_property": ["r²SCAN relaxation in a fixed cell for the elastic constants, 9 runs (28 atoms, 48 k-points): from 11 s (2 steps) to 93 s (5 steps) on 16 vCPUs, summing to 7.4 min."]}}